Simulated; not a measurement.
{"what": "The passage of one Nb atom through monolayer 1H-NbS₂ with one S vacancy in the upper face.", "series": ["Metals through monolayer 1H-NbS₂ with one S vacancy in the upper face (the metal changes)", "Nb through openings in monolayer 1H-NbS₂ (the opening changes)", "Nb through sheets with one chalcogen vacancy in the upper face (the sheet changes)"], "method": "Plane-wave PAW DFT in our DFT code, with a smooth cutoff about 330 eV, Gaussian smearing of 0.1 eV, a dipole correction and a search for lower electronic states at each minimum and top. Structures, and every value that names no other method, are from rev-vdW-DF2 on a shifted 2×2 k-mesh, at its own lattice constant. The values of r²SCAN+rVV10, RPBE are single points at those structures, and not their own minima or saddles. RPBE has no dispersion. In our tests r²SCAN+rVV10 made cells of this sheet magnetic with no guest, which is probably false and makes that method's values noisy. Each value under energies includes the change that rev-vdW-DF2 gave on a shifted 4×4 k-mesh. The periodic cell is neutral, with one guest, and the sheet free-standing, with no substrate, metal film or field. Energies are static, with no zero-point or thermal terms, and with collinear spin and no spin–orbit coupling.", "search": "The learned potential PET-MAD-S 1.6 proposed the structures: it dropped the atom on up to ten spots of each face (or of one, where they're alike) and put it at 16 random places in the sheet, all within 2.5 Å of the defect's middle, and relaxed 14 ways through, of which 3 had their minima relaxed in DFT. The minima and tops given here were then relaxed in rev-vdW-DF2, with every atom free and the cell fixed, the tops by a climbing elastic band. The atom was also dropped into the widest channel, and straight over the potential's best landing, in rev-vdW-DF2 itself. The path is the lowest over all those hops, which may be joined through copies by symmetry. Hops that looked far lower than the highest weren't climbed. No path was tried on which the atom stays behind in place of one of the sheet's, so a lower route may exist. The landings and the path were chosen on the coarser k-mesh. In choosing the deepest minimum, one more within 0.15 eV of the lowest was also compared on the finer one.", "lab_check": "The barriers are unchecked, as we found no measured one for a metal's passage through a known opening. Against related measurements, mostly on supported sheets or bulk crystals, r²SCAN+rVV10 missed two of our marks. Taking a top under the free atom's energy plus 0.3 eV as passable, it gave 4 of 5 reported outcomes (3 of them inferred with DFT's help), but not the only one that was blocked, Au at bilayer silica. For K on graphene it gave a binding 46% (0.46 eV) stronger, and a height just over 7% lower, than those on graphite, against marks of 25% and 7%. It met our marks on 6 bond lengths in graphene's holes (1.2% off on average; 4 are EXAFS fits of N-doped carbon powders) and on adatoms' sites and magnetism (5 of 6 right, but not Co's site).", "known_errors": "The search can miss a lower path or minimum. A second one, with other random starts and twice the effort, moved 5 of 58 random cases' barriers by over 0.1 eV: one down by 0.4 eV (53%), and four up by 8 to 14%. Another learned potential led DFT to a barrier over 0.1 eV lower in 2 of 27 (by 4 to 5%), and to such a deeper minimum in 1 of 28 (by 7% of its binding). Cells about twice as large moved 10 barriers by 0.05 eV on average (1.5% of their mean, but 45% of the smallest), and their binding energies by up to 7%, though the cases that depend most on the k-mesh weren't among them. In 4 cases VASP, on the same structures, differed by up to 0.02 eV in the barrier (at most 8%) and up to 0.13 eV in the binding energy (29% of that one).", "definitions": "A minimum counts if the guest has pulled none of the sheet's atoms from its place and lies within 3.3 Å of the defect's axis, or else only where no other was found. A landing is the lowest such one that an atom dropped from that side relaxed into, which can lie within the sheet, or at which the proposed paths stopped at over 2.1 Å from the middle on that side, if the way from there has the same top. A barrier is the path's top over that landing, so it leaves out the energy to get away again afterwards. The binding energy is the free atom's and the empty sheet's, less that of the deepest minimum that counts, which needn't lie on the path. A height is over the sheet's middle plane, as that lies about the atom. The solid metal is bcc Nb.", "empty_sheet": {"cell": "Nb16S31", "unstrained_lattice_constant_A": 3.332, "faces_are_alike": false, "widest_straight_channel_radius_to_the_nuclei_A": 1.91, "cell_moment_muB": {"rev-vdW-DF2": 0.0, "r²SCAN+rVV10": 0.02, "RPBE": 0.0}, "work_function_of_the_upper_face_eV": 6.08, "about": "This is the lowest form that was found from starts near the plain cut. One whose atoms have hopped to other sites could be lower.", "largest_move_as_the_opening_relaxed_A": 0.56}, "free_atom_moment_muB": {"rev-vdW-DF2": 5.0, "r²SCAN+rVV10": 5.0, "RPBE": 5.0}, "outcome": "A trap lies on the path, out of which the atom has to climb about 1.7 eV in rev-vdW-DF2, more than the barrier from above.", "energies": {"barrier_from_above_eV": {"rev-vdW-DF2": 1.44, "r²SCAN+rVV10": 1.54, "RPBE": 1.25}, "barrier_from_below_eV": {"rev-vdW-DF2": 1.71, "r²SCAN+rVV10": 1.86, "RPBE": 1.54}, "binding_energy_eV": {"rev-vdW-DF2": 6.83, "r²SCAN+rVV10": 6.25, "RPBE": 5.89}, "top_over_the_free_atom_eV": {"rev-vdW-DF2": -5.11, "r²SCAN+rVV10": -4.39, "RPBE": -4.35}, "deepest_minimum_over_the_solid_metal_eV": {"rev-vdW-DF2": 0.52}, "top_over_the_solid_metal_eV": {"rev-vdW-DF2": 2.23}, "deepest_minimum_over_an_adatom_on_the_perfect_sheet_eV": {"rev-vdW-DF2": 0.6, "r²SCAN+rVV10": 0.11, "RPBE": 0.47}, "top_over_an_adatom_on_the_perfect_sheet_eV": {"rev-vdW-DF2": 2.31, "r²SCAN+rVV10": 1.97, "RPBE": 2.01}}, "agreement": {"barrier_from_above": "The 3 functionals span 0.29 eV (20% of rev-vdW-DF2's value), and agree on the sign.", "binding_energy": "The 3 functionals span 0.94 eV (14% of rev-vdW-DF2's value), and agree on the sign.", "top_over_the_free_atom": "The 3 functionals span 0.76 eV (15% of rev-vdW-DF2's value), and agree on the sign."}, "landing_from_above": {"height_A": 2.04, "nearest_neighbours_A": {"S": [2.38, 2.38], "Nb": [2.68, 2.68, 3.31]}, "guest_hirshfeld_moment_muB": 0.0, "guest_bader_charge_e": 0.77, "largest_move_of_a_sheet_atom_A": 0.78, "cell_moment_muB": {"rev-vdW-DF2": 0.0, "r²SCAN+rVV10": 2.61, "RPBE": 0.0}, "work_function_of_the_upper_face_eV": 5.61}, "landing_from_below": {"height_A": -2.29, "nearest_neighbours_A": {"S": [2.27, 2.32, 2.32], "Nb": [2.93, 2.94, 3.14]}, "guest_hirshfeld_moment_muB": 0.0, "guest_bader_charge_e": 1.22, "largest_move_of_a_sheet_atom_A": 0.26, "cell_moment_muB": {"rev-vdW-DF2": 0.0, "r²SCAN+rVV10": 2.29, "RPBE": 1.19}, "work_function_of_the_upper_face_eV": 6.02}, "top_of_the_path": {"height_A": -0.85, "nearest_neighbours_A": {"S": [2.34, 2.34, 2.39, 2.45], "Nb": [2.83, 3.13, 3.25, 3.38]}, "guest_hirshfeld_moment_muB": 0.0, "guest_bader_charge_e": 1.44, "sheet_bonds_opened": ["Nb–S from 2.38 to 3.95 Å", "Nb–S from 2.43 to 4.27 Å", "Nb–S from 2.49 to 4.59 Å", "Nb–S from 2.50 to 4.57 Å"], "sheet_bonds_made": ["Nb–S from 5.11 to 2.70 Å", "Nb–S from 3.93 to 2.47 Å"], "largest_move_of_a_sheet_atom_A": 2.59, "cell_moment_muB": {"rev-vdW-DF2": 0.0, "r²SCAN+rVV10": 0.9, "RPBE": 0.0}, "work_function_of_the_upper_face_eV": 5.72, "energy_of_bending_the_sheet_alone_eV": 4.22}, "path": {"about": "From above to below, in rev-vdW-DF2, without the finer mesh. Energies count from the landing from above, and the images' include the smearing's entropy.", "steps": [{"minimum_eV": 0.0, "height_A": 2.04, "nearest_neighbours_A": {"S": [2.38, 2.38], "Nb": [2.68, 2.68, 3.31]}}, {"hop": "climbed", "top_eV": 0.37, "images_height_A": [2.04, 1.86, 1.51, 1.48, 1.49], "images_eV": [0.0, 0.37, -0.12, -0.25, -0.25], "images_cell_moment_muB": [0, 0, 0, 0, 0]}, {"minimum_eV": -0.25, "height_A": 1.49, "nearest_neighbours_A": {"S": [2.4, 2.47, 2.55], "Nb": [2.67, 2.75, 3.3, 3.47]}}, {"hop": "climbed", "top_eV": 1.0, "images_height_A": [1.49, 1.47, 1.44, 1.42, 1.19, 0.93], "images_eV": [-0.25, -0.21, 0.32, 1.01, 0.87, 0.34], "images_cell_moment_muB": [0, 0, 0, 0, 0, 0]}, {"minimum_eV": 0.32, "height_A": 0.93, "nearest_neighbours_A": {"S": [2.33, 2.52, 2.53, 2.53, 2.7], "Nb": [2.87, 2.91, 3.02, 3.34]}}, {"hop": "climbed", "top_eV": 1.45, "images_height_A": [0.93, 0.55, -0.22, -0.85, -1.09, -1.34, -1.42, -2.18, -2.29], "images_eV": [0.34, 0.32, 1.04, 1.47, 1.16, 1.45, 0.82, 0.59, -0.24], "images_cell_moment_muB": [0, 0, 0, 0, 0, 0, 0, 0, 0], "its_dips_relaxed": [{"minimum_eV": 1.08, "height_A": -1.11, "nearest_neighbours_A": {"S": [2.35, 2.38, 2.41, 2.48, 2.66], "Nb": [2.71, 3.11, 3.21, 3.24]}}]}, {"minimum_eV": -0.25, "height_A": -2.29, "nearest_neighbours_A": {"S": [2.27, 2.32, 2.32], "Nb": [2.93, 2.94, 3.14]}}], "crosses_this_far_from_the_axis_A": 2.1}, "structures": {"about": "Cartesian positions in Å, from rev-vdW-DF2, of the guest and of 24 of the sheet's atoms about its way.", "cell": [[13.329, 0.0, 0.0], [-6.664, 11.543, 0.0], [0.0, 0.0, 17.0]], "empty": ["Nb -1.89 1.09 -0.05", "S 0.00 0.00 -1.00", "Nb -3.37 3.80 0.00", "S -1.65 2.89 1.57", "S -1.70 2.93 -1.62", "Nb 0.01 -2.19 -0.06", "S 1.67 -2.87 1.56", "S 1.69 -2.93 -1.63", "Nb 1.90 1.09 -0.06", "S 3.32 -0.01 1.56", "S 3.38 0.00 -1.63", "Nb 0.00 3.83 -0.02", "S 1.65 2.88 1.57", "S 1.69 2.93 -1.63", "Nb 3.33 -1.92 -0.03", "S -4.97 -2.87 1.56", "S -4.99 -2.88 -1.57", "Nb -4.98 1.02 0.00", "S -3.33 -0.01 1.57", "S -3.38 0.00 -1.62", "Nb -1.61 -4.82 0.00", "Nb -3.31 -1.92 -0.02", "S -1.67 -2.87 1.57", "S -1.69 -2.93 -1.63"], "landing_from_above": ["Nb -1.02 -0.58 1.95", "Nb -1.61 0.91 -0.20", "S 0.04 0.02 -1.78", "Nb -3.29 3.81 0.06", "S -1.55 2.72 1.54", "S -1.69 2.95 -1.61", "Nb -0.01 -1.84 -0.19", "S 1.58 -2.71 1.54", "S 1.71 -2.94 -1.61", "Nb 1.68 0.97 -0.15", "S 3.24 0.02 1.51", "S 3.36 0.01 -1.63", "Nb 0.02 3.80 -0.04", "S 1.63 2.79 1.51", "S 1.69 2.91 -1.63", "Nb 3.30 -1.89 -0.04", "S -4.97 -2.87 1.61", "S -4.99 -2.89 -1.54", "Nb -5.02 0.96 0.03", "S -3.29 0.05 1.61", "S -3.37 -0.02 -1.58", "Nb -1.68 -4.83 0.04", "Nb -3.35 -1.93 0.02", "S -1.60 -2.87 1.62", "S -1.70 -2.91 -1.57"], "landing_from_below": ["Nb -1.47 -0.84 -2.32", "Nb -1.84 1.00 -0.07", "S 0.20 0.11 -1.12", "Nb -3.31 3.82 -0.01", "S -1.63 2.82 1.55", "S -1.67 2.88 -1.65", "Nb -0.05 -2.10 -0.07", "S 1.63 -2.82 1.55", "S 1.66 -2.88 -1.65", "Nb 1.91 1.10 0.11", "S 3.38 -0.04 1.64", "S 3.39 0.04 -1.54", "Nb -0.01 3.80 -0.02", "S 1.65 2.94 1.64", "S 1.73 2.91 -1.54", "Nb 3.29 -1.91 -0.01", "S -4.98 -2.87 1.53", "S -5.04 -2.91 -1.63", "Nb -5.05 1.00 0.01", "S -3.33 -0.02 1.50", "S -3.52 0.05 -1.73", "Nb -1.66 -4.86 0.01", "Nb -3.39 -1.96 -0.10", "S -1.69 -2.86 1.50", "S -1.72 -3.07 -1.73"], "top_of_the_path": ["Nb -2.36 -0.40 -0.89", "Nb -2.69 2.84 -1.78", "S -0.06 0.00 -0.98", "Nb -3.68 3.93 0.60", "S -1.69 2.57 0.42", "S -0.77 3.27 -2.89", "Nb 0.16 -2.15 0.19", "S 1.78 -2.95 1.74", "S 1.65 -3.02 -1.46", "Nb 1.90 0.95 -0.07", "S 3.33 -0.05 1.61", "S 3.43 -0.09 -1.59", "Nb 0.16 3.88 -0.54", "S 1.52 2.81 1.38", "S 1.96 2.79 -1.74", "Nb 3.36 -1.98 0.06", "S -5.28 -3.10 1.91", "S -4.82 -2.78 -1.22", "Nb -5.09 0.94 -0.14", "S -3.34 -0.08 1.27", "S -3.69 0.69 -2.47", "Nb -1.61 -4.88 0.20", "Nb -3.29 -2.43 0.85", "S -1.36 -3.05 2.02", "S -1.79 -2.76 -1.21"]}, "run_times": ["relaxation with rev-vdW-DF2 in our DFT code (3 atoms): 11 s on 8 vCPUs (AMD EPYC).", "starting structures, relaxed by the learned potential PET-MAD-S 1.6 (47 atoms): 49 s on 4 vCPUs (AMD EPYC).", "rev-vdW-DF2 relaxations in our DFT code, with searches for lower electronic states, 36 runs (47 to 48 atoms): 53 to 412 s each on 16 vCPUs (AMD EPYC, Intel Xeon).", "a search for resting places and paths, by the learned potential PET-MAD-S 1.6 (48 atoms): 1,080 s on 8 vCPUs (AMD EPYC).", "rev-vdW-DF2 climbing elastic band in our DFT code, with a search for lower electronic states at its top, 13 runs (48 atoms): 141 to 540 s each on 16 vCPUs (AMD EPYC, AMD EPYC 9755, Intel Xeon).", "single points in our DFT code, with searches for lower electronic states, by rev-vdW-DF2, r²SCAN+rVV10, RPBE, 6 runs (1 to 48 atoms): 132 to 1,603 s each on 16 vCPUs (AMD EPYC, Intel Xeon, Intel Xeon 6975P-C).", "single points in our DFT code, with searches for lower electronic states, by rev-vdW-DF2 (47 atoms): 72 s on 16 vCPUs (AMD EPYC 9755).", "rev-vdW-DF2 relaxation of the solid metal in our DFT code (1 atoms): 31 s on 8 vCPUs (Intel Xeon)."]}